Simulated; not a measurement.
{"formula": "K3NaTl2Br6", "space_group": "C2/m", "property": "Bader charges", "method": {"name": "r²SCAN+rVV10, with Bader's analysis of the density", "program": "our DFT code", "known_error": "In our tests on over 100 crystals, our DFT code's and VASP's mean charges of an element differed by 0.01 e in the median, and by about 0.3 e at most, in perchlorates, where our DFT code's match a calculation with all the electrons."}, "notes": ["A Bader charge is not an oxidation state: in a salt it's usually smaller, and in an alloy it also counts how the atoms share the space.", "Our own script averages the atoms' charges, and gives any maximum of the density on a bond between two like atoms of a non-metal or metalloid to those atoms.", "The values leave out spin–orbit coupling.", "The remaining notes are on the crystal's structure and ground state.", "Without spin–orbit coupling, the gap in r²SCAN+rVV10 of a halide of Tl or Pb is typically about 10% too narrow.", "With spin–orbit coupling a gap in r²SCAN+rVV10 is usually too narrow, so it needn't be nearer the real one than the gap without."], "structure": {"cell": {"a": 7.974, "b": 13.785, "c": 7.865, "beta": 109.82}, "sites": [["K", "2a", 0, 0, 0], ["K", "4g", 0, 0.3268, 0], ["Na", "2d", 0, 0.5, 0.5], ["Tl", "4h", 0, 0.1644, 0.5], ["Br", "4i", 0.2705, 0, 0.7468], ["Br", "8j", 0.2375, 0.3432, 0.7437]], "relaxed_in": "r²SCAN+rVV10", "starting_structure": "a calculated one from the Alexandria database"}, "values": {"mean_charges_e": {"K": 0.84, "Na": 0.89, "Tl": 0.66, "Br": -0.79}, "mean_basin_volumes_Å3": {"K": 21.8, "Na": 10.6, "Tl": 32.7, "Br": 44.2}}, "ground_state": {"method": "r²SCAN+rVV10", "program": "our DFT code", "energy_above_hull_meV_per_atom": 26, "magnetic_order": "none"}, "run_times": {"this_property": ["Our DFT code, r²SCAN+rVV10 single point with Bader charges (12 atoms, 96 k-points): 17 s on 16 vCPUs (Intel Xeon)."]}}